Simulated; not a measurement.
{"material": "amorphous Si₀.₉Ba₀.₁O₁.₉ on GaN", "family": "amorphous insulators on GaN and silicon carbide", "design": {"channel": "GaN", "host": "Si", "guest": "Ba", "share": 0.1, "nitrogen": 0}, "what": "one cell of amorphous Si₀.₉Ba₀.₁O₁.₉", "formula": "Ba4O74Si35", "method": "Quenched from the melt with the learned potential PET-MAD, which also gave the vibrations, and relaxed with its cell in r²SCAN (our DFT code). The gap with vibrations is from one snapshot, so its difference from the gap at rest is noisy. A gap is at Γ. It passes over one filled level for every 20 anions, and up to as many empty ones that are spread over fewer than ten atoms. The optical permittivity is from r²SCAN in VASP.", "check_against_measurements": {"summary": "Barriers for holes were compared with 18 photoemission values from three groups, mostly of simple oxides on GaN. A change of insulator within one group's values was 0.63 eV off, against 1.03 eV for predicting no change, but among the metal oxides alone it was hardly better than predicting no change. Barriers for electrons failed the same check (1.6 eV off, no better than no change), and oxynitrides, the interface's own dipole and the other properties are unchecked.", "properties": {"barrier for holes": {"bar": "missed, with an error in a change of 0.63 eV, where 0.5 was allowed and predicting no change gives 1.03", "least_change_taken_as_resolved": "0.65 eV"}}, "failed": {"barrier for electrons": "an error in a change of 1.63 eV, against a bar of 0.50 and 1.60 for predicting no change"}}, "known_limit": "Against 12 measured cases on GaN and SiC, ten of this method's conduction edges were within about 0.8 eV, as often high as low. MgO's was about 3 eV too low, and that of an oxide of Al and Ti 1.5 eV too high. So a change in the barrier for electrons between insulators was no better than predicting none.", "caveats": ["By our own rule, a cell is partly crystallised if its cations' strongest Bragg peak is over half a perfect crystal's. Glassy ones have 0.15 to 0.4 of it, and some lie between.", "The hybrid's gaps of these glasses can miss those of real films by about 2 eV either way. Silica's is 9.9 eV against a measured 8.9 (Afanas'ev and Stesmans, 2000), and MgO's barriers on GaN are 2.3 eV for holes and 0.1 for electrons, against a measured 1.2 and 2.8 (Supardan and colleagues, 2019)."], "quench_ps": 13.8, "partly_crystallised": false, "density_g_cm3": 2.631, "optical_permittivity_zz": 2.263, "gap_ev": {"r2scan": 4.985, "hse06": 6.053, "dielectric_dependent_pbe0": 8.736, "dielectric_dependent_pbe0_with_vibrations": 8.49}, "cations": {"Ba": {"anions_around": 6.0, "median_bond_angstrom": 2.832}, "Si": {"anions_around": 4.0, "median_bond_angstrom": 1.623}}, "largest_force_left_ev_angstrom": 0.049, "structure_from_learned_potential": {"lattice_angstrom": [[11.966, 0.0, 0.0], [0.0, 11.966, 0.0], [0.0, 0.0, 11.966]], "sites_fractional": [["O", 0.3804, 0.7303, 0.249], ["O", 0.6557, 0.3046, 0.5838], ["O", 0.6387, 0.8333, 0.9699], ["O", 0.2396, 0.3626, 0.7397], ["Si", 0.239, 0.8, 0.8864], ["Si", 0.6218, 0.828, 0.8389], ["Si", 0.6054, 0.4339, 0.9134], ["Si", 0.5037, 0.7452, 0.3063], ["O", 0.16, 0.2571, 0.9264], ["O", 0.0366, 0.6596, 0.9669], ["O", 0.9162, 0.8729, 0.9476], ["Si", 0.5446, 0.2003, 0.9792], ["O", 0.4144, 0.0009, 0.7353], ["O", 0.1607, 0.7361, 0.217], ["O", 0.7322, 0.4577, 0.9656], ["Si", 0.9149, 0.0083, 0.9324], ["Si", 0.492, 0.5779, 0.5034], ["O", 0.4935, 0.8673, 0.367], ["O", 0.956, 0.6737, 0.6676], ["Si", 0.2187, 0.3683, 0.875], ["O", 0.7698, 0.7333, 0.5371], ["Si", 0.8537, 0.1698, 0.3257], ["O", 0.4667, 0.1024, 0.9254], ["Si", 0.1502, 0.5882, 0.9693], ["O", 0.2794, 0.9161, 0.2006], ["O", 0.0167, 0.4325, 0.3779], ["Si", 0.8503, 0.6421, 0.5963], ["O", 0.3476, 0.4231, 0.1579], ["O", 0.1386, 0.3591, 0.2159], ["O", 0.4331, 0.3447, 0.6077], ["O", 0.8502, 0.0559, 0.0425], ["O", 0.5958, 0.5044, 0.8013], ["O", 0.4677, 0.267, 0.0674], ["Si", 0.5407, 0.3341, 0.5218], ["O", 0.2879, 0.8201, 0.7595], ["O", 0.676, 0.7126, 0.7851], ["O", 0.1409, 0.4789, 0.8868], ["O", 0.3895, 0.2144, 0.7648], ["O", 0.762, 0.15, 0.2251], ["Si", 0.9516, 0.9498, 0.3989], ["Si", 0.4518, 0.1394, 0.3763], ["Si", 0.3295, 0.2853, 0.6681], ["O", 0.4283, 0.8511, 0.5848], ["Si", 0.028, 0.7524, 0.2381], ["O", 0.0227, 0.9553, 0.5082], ["O", 0.2475, 0.074, 0.85], ["O", 0.1112, 0.2363, 0.4012], ["O", 0.6309, 0.9065, 0.5316], ["Si", 0.8299, 0.3654, 0.958], ["O", 0.9369, 0.066, 0.3306], ["Si", 0.7652, 0.0082, 0.7208], ["Si", 0.769, 0.1493, 0.0922], ["O", 0.8219, 0.9164, 0.6401], ["O", 0.5424, 0.6179, 0.6242], ["O", 0.9557, 0.7529, 0.1225], ["O", 0.6443, 0.1321, 0.0396], ["O", 0.1087, 0.8284, 0.8793], ["Si", 0.2477, 0.5215, 0.44], ["Ba", 0.997, 0.4327, 0.6826], ["O", 0.2426, 0.5359, 0.3057], ["Si", 0.2231, 0.4641, 0.1936], ["Si", 0.4142, 0.3893, 0.0482], ["O", 0.035, 0.0726, 0.9241], ["Si", 0.7603, 0.868, 0.5293], ["O", 0.9872, 0.6426, 0.3109], ["O", 0.5983, 0.2976, 0.8969], ["O", 0.2435, 0.8147, 0.4091], ["Si", 0.3778, 0.0945, 0.821], ["O", 0.3214, 0.1863, 0.3751], ["O", 0.2518, 0.2146, 0.5826], ["O", 0.5204, 0.2486, 0.4216], ["Si", 0.7697, 0.2277, 0.5759], ["Si", 0.2354, 0.2522, 0.452], ["O", 0.5962, 0.752, 0.2114], ["O", 0.7903, 0.1961, 0.4416], ["Ba", 0.5053, 0.9439, 0.127], ["O", 0.4898, 0.094, 0.2602], ["O", 0.2102, 0.0747, 0.0591], ["O", 0.6597, 0.9442, 0.7787], ["O", 0.5319, 0.6579, 0.4044], ["Si", 0.5027, 0.9204, 0.4904], ["Si", 0.6426, 0.6009, 0.7147], ["Si", 0.0075, 0.5599, 0.4141], ["Ba", 0.746, 0.7003, 0.0832], ["Si", 0.2185, 0.9399, 0.0831], ["Si", 0.1588, 0.1214, 0.9414], ["O", 0.9335, 0.269, 0.2728], ["O", 0.297, 0.8807, 0.9833], ["O", 0.4913, 0.8089, 0.8041], ["O", 0.7317, 0.1155, 0.6474], ["Si", 0.4094, 0.868, 0.7169], ["O", 0.3538, 0.5761, 0.5035], ["O", 0.0957, 0.8888, 0.0747], ["Si", 0.0233, 0.7992, 0.9956], ["O", 0.9295, 0.3792, 0.8812], ["O", 0.3343, 0.3892, 0.9396], ["O", 0.8204, 0.9097, 0.4175], ["O", 0.9014, 0.5609, 0.4963], ["Ba", 0.1271, 0.8053, 0.5876], ["O", 0.4618, 0.048, 0.4808], ["O", 0.0026, 0.8617, 0.3088], ["O", 0.8488, 0.0443, 0.8213], ["O", 0.8742, 0.2879, 0.6276], ["Si", 0.0505, 0.3204, 0.3138], ["O", 0.8125, 0.2719, 0.0482], ["O", 0.1282, 0.5785, 0.4841], ["Si", 0.2646, 0.7991, 0.2817], ["O", 0.1749, 0.5373, 0.0919], ["O", 0.5458, 0.4592, 0.4716], ["O", 0.5183, 0.471, 0.0107], ["O", 0.7603, 0.5584, 0.6618], ["O", 0.2521, 0.6691, 0.9259], ["O", 0.2507, 0.3884, 0.4627]]}, "structure_after_r2scan": {"lattice_angstrom": [[11.856, -0.116, 0.093], [-0.116, 12.097, 0.117], [0.093, 0.117, 11.958]], "sites_fractional": [["O", 0.3832, 0.7356, 0.2476], ["O", 0.6558, 0.2976, 0.5741], ["O", 0.6295, 0.8264, 0.9697], ["O", 0.2459, 0.3677, 0.7421], ["Si", 0.2363, 0.8046, 0.8882], ["Si", 0.6178, 0.8244, 0.8383], ["Si", 0.6094, 0.4328, 0.9148], ["Si", 0.5052, 0.7505, 0.3089], ["O", 0.1637, 0.2597, 0.9289], ["O", 0.0352, 0.6594, 0.972], ["O", 0.9128, 0.873, 0.9535], ["Si", 0.5411, 0.202, 0.9828], ["O", 0.4193, 0.0051, 0.7393], ["O", 0.1611, 0.7345, 0.2144], ["O", 0.74, 0.4564, 0.9584], ["Si", 0.9137, 0.007, 0.9327], ["Si", 0.4938, 0.5764, 0.504], ["O", 0.4931, 0.871, 0.3676], ["O", 0.9596, 0.6702, 0.6655], ["Si", 0.2215, 0.3735, 0.8774], ["O", 0.7739, 0.7334, 0.5386], ["Si", 0.8562, 0.1624, 0.3229], ["O", 0.4642, 0.1052, 0.928], ["Si", 0.1499, 0.5904, 0.9705], ["O", 0.2781, 0.9165, 0.1999], ["O", 0.0109, 0.4295, 0.3791], ["Si", 0.8515, 0.6403, 0.5971], ["O", 0.3503, 0.4268, 0.1601], ["O", 0.1404, 0.361, 0.2201], ["O", 0.4338, 0.3432, 0.6002], ["O", 0.8433, 0.0558, 0.0386], ["O", 0.592, 0.5039, 0.8039], ["O", 0.4616, 0.2673, 0.0683], ["Si", 0.5429, 0.335, 0.5136], ["O", 0.2833, 0.8291, 0.7604], ["O", 0.6722, 0.7114, 0.7854], ["O", 0.1436, 0.4823, 0.8886], ["O", 0.3928, 0.2173, 0.7642], ["O", 0.7623, 0.1445, 0.2251], ["Si", 0.9528, 0.9474, 0.3944], ["Si", 0.4521, 0.1432, 0.3732], ["Si", 0.3302, 0.2876, 0.6692], ["O", 0.4216, 0.8612, 0.5841], ["Si", 0.0273, 0.7493, 0.2393], ["O", 0.0226, 0.9557, 0.5035], ["O", 0.246, 0.0781, 0.8486], ["O", 0.1074, 0.2362, 0.4066], ["O", 0.6302, 0.9019, 0.5331], ["Si", 0.8341, 0.3623, 0.9552], ["O", 0.941, 0.0613, 0.3213], ["Si", 0.7675, 0.0057, 0.7198], ["Si", 0.7668, 0.1487, 0.0921], ["O", 0.8224, 0.9166, 0.6377], ["O", 0.5406, 0.6155, 0.625], ["O", 0.9522, 0.7499, 0.126], ["O", 0.6397, 0.1343, 0.0438], ["O", 0.1048, 0.8296, 0.8825], ["Si", 0.248, 0.5183, 0.4398], ["Ba", 0.0001, 0.4292, 0.6784], ["O", 0.2443, 0.5382, 0.3059], ["Si", 0.2249, 0.4669, 0.195], ["Si", 0.4158, 0.391, 0.0504], ["O", 0.0342, 0.0745, 0.9268], ["Si", 0.7609, 0.8662, 0.5293], ["O", 0.9887, 0.6388, 0.3131], ["O", 0.5996, 0.2985, 0.8998], ["O", 0.2413, 0.8086, 0.4071], ["Si", 0.3788, 0.0979, 0.8217], ["O", 0.3192, 0.183, 0.3832], ["O", 0.2461, 0.218, 0.5894], ["O", 0.5191, 0.2565, 0.4103], ["Si", 0.7706, 0.223, 0.5709], ["Si", 0.2329, 0.2509, 0.4566], ["O", 0.6015, 0.7594, 0.2155], ["O", 0.7923, 0.1835, 0.4398], ["Ba", 0.5072, 0.9435, 0.1283], ["O", 0.4857, 0.0981, 0.2563], ["O", 0.2097, 0.0758, 0.0593], ["O", 0.6612, 0.9407, 0.7804], ["O", 0.5308, 0.6626, 0.4071], ["Si", 0.504, 0.9247, 0.4892], ["Si", 0.6398, 0.6009, 0.7163], ["Si", 0.0064, 0.5551, 0.4159], ["Ba", 0.741, 0.6957, 0.0804], ["Si", 0.2165, 0.9423, 0.0831], ["Si", 0.159, 0.1246, 0.9423], ["O", 0.9349, 0.2656, 0.2725], ["O", 0.295, 0.8851, 0.9824], ["O", 0.4877, 0.8083, 0.7988], ["O", 0.7331, 0.1138, 0.6492], ["Si", 0.4074, 0.8748, 0.7169], ["O", 0.3546, 0.5698, 0.5048], ["O", 0.0929, 0.8891, 0.0771], ["Si", 0.0204, 0.7988, 0.9995], ["O", 0.9348, 0.3693, 0.8759], ["O", 0.3378, 0.3964, 0.941], ["O", 0.8191, 0.9097, 0.4148], ["O", 0.8987, 0.5581, 0.4984], ["Ba", 0.1267, 0.8083, 0.5868], ["O", 0.4719, 0.053, 0.4779], ["O", 0.0031, 0.8561, 0.3099], ["O", 0.8537, 0.0395, 0.8178], ["O", 0.8756, 0.2879, 0.6164], ["Si", 0.0497, 0.3197, 0.3174], ["O", 0.8113, 0.2719, 0.049], ["O", 0.1274, 0.5707, 0.4859], ["Si", 0.2643, 0.7984, 0.2792], ["O", 0.176, 0.5381, 0.0927], ["O", 0.5525, 0.4626, 0.4698], ["O", 0.5267, 0.4689, 0.0166], ["O", 0.7583, 0.5589, 0.665], ["O", 0.2517, 0.6747, 0.9259], ["O", 0.2501, 0.386, 0.4597]]}, "run_times": ["r²SCAN and HSE06 on the channel's crystal in our DFT code (4 atoms): 11 s on 16 vCPUs (Intel Xeon).", "melt, quench and vibrations of the glass with PET-MAD, 6 runs (113 atoms): 2,093 to 2,197 s each on 4 vCPUs (AMD EPYC).", "r²SCAN relaxation of the glass in our DFT code, 6 runs (113 atoms): 228 to 357 s each on 16 vCPUs (AMD EPYC, Intel Xeon).", "levels of the glass in our DFT code, once with HSE06 and twice with dielectric-dependent PBE0, 6 runs (113 atoms): 229 to 503 s each on 16 vCPUs (AMD EPYC, Intel Xeon).", "melt and quench of the insulator on the channel with PET-MAD, 10 runs (296 atoms): 803 to 2,143 s each on 16 vCPUs (AMD EPYC, Intel Xeon).", "r²SCAN relaxation of the stack in our DFT code, 10 runs (386 atoms): 440 to 1,525 s each on 16 vCPUs (AMD EPYC, Intel Xeon)."]}